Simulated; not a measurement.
{"formula": "K2Cd(CO3)2", "space_group": "R-3m", "property": "lattice thermal conductivity", "of": {"temperature_K": 300}, "method": {"name": "the phonons' Boltzmann equation with three-phonon, four-phonon and isotope scattering, and wave-like tunnelling between branches, on forces from r²SCAN", "program": "The DFT code, phono3py 4.13 and FourPhonon 1.3, with our own scripts for the force constants", "known_error": "In our tests near 300 K, some in PBEsol, crystals that were too anharmonic for this method or had imaginary modes came out at 0.3 to 4 times the measured value."}, "notes": ["The crystal is taken as perfectly ordered, and any mixing of its elements on one kind of site, as in a solid solution, would usually lower the conductivity, and greatly if their masses differ widely.", "Wavevectors q are in the reciprocal axes of the conventional cell.", "The remaining notes are on the crystal's structure and ground state.", "The gap in r²SCAN is typically 20 to 30% too narrow, by our tests."], "caution": "Some of these results are doubtful; see the notes after them.", "values": {"conductivity_W_per_m_K": null}, "structure": {"cell": {"a": 5.312, "c": 17.951}, "sites": [["K", "6c", 0, 0, 0.2083], ["Cd", "3a", 0, 0, 0], ["C", "6c", 0, 0, 0.4114], ["O", "18h", 0.1401, 0.8599, 0.587]], "relaxed_in": "r²SCAN", "starting_structure": "a calculated one, made by putting other elements into a structure from the Materials Project or the Crystallography Open Database and relaxing it with the learned potential PET-OMat"}, "ground_state": {"method": "r²SCAN", "program": "dft", "energy_above_hull_meV_per_atom": 0, "magnetic_order": "none"}, "notes_on_the_results": {"notes": ["The conductivity isn't settled, since the calculation gives its phonons a mean width of 10.9% of their frequencies, which is too wide for the method, whose limit is 8%. That width may be the method's error, since the crystal has stiff bonds, with phonons up to 1544 cm⁻¹, and where such bonds swing, as in a molecular ion, this method can overstate four-phonon scattering. Without four-phonon scattering, whose calculated rates are unsure once they are so high, the mean width would be 5.0%. The fitted force constants give no imaginary phonon.", "The solution itself came to 1.35 W/(m K), as a mean over directions. That and the figures below may be far off, and count as no values. In our tests, crystals that were too anharmonic mostly came out at 0.4 to 0.9 times their measured conductivities, but CuI at 4 times. The force constants were fitted to the forces in 92 randomly displaced supercells, with Born charges found by perturbation theory with r²SCAN.", "By direction, the solution came to 1.55 W/(m K) in the plane of a and b, and 0.94 along c.", "The heat capacity is 2.14 MJ/(m³ K). In displacements as large as classical thermal motion's, the cubic forces are 15% of the harmonic ones. The strongest bonds set that figure, which says little of a loosely held atom. Over all the modes, most of which carry little heat, the phonons' widths are on average 10.9% of their frequencies, and would be 5.0% without four-phonon scattering. Four-phonon collisions make 39% of the scattering of those that carry the heat.", "Half of the heat is carried by phonons below 52 cm⁻¹, and nine tenths below 180, in a spectrum that reaches 1544 and whose widest gap runs from 310 to 668. Half is carried by free paths of over 5.0 nm, in modes that hold 1.4% of the heat capacity. Half is carried by phonons that are faster than 2.5 km/s, and half by those that live longer than 2.3 ps. These medians follow whichever modes still carry the heat, so more scattering can raise them.", "By frequency, in steps of 25 cm⁻¹ from zero, the shares of the heat are 11, 28, 28, 10, 5, 4, 4, 2, 3 and 2%, with 4% above 250. By branch, counted from the lowest at each wavevector, the first 6 carry 18, 27, 26, 4, 4 and 2%, and the other 27 together 19%.", "These are the 8 modes with the largest shares of the heat on this mesh of 729 wavevectors, each with its number of equivalent wavevectors, its frequency, speed and lifetime, and their joint share: branch 3 at q = (1/9, 0, 0), ×6, 48 cm⁻¹, 5.7 km/s, 4.1 ps, 6.3%; branch 3 at q = (1/9, 0, 1/3), ×6, 51 cm⁻¹, 5.4 km/s, 4.5 ps, 5.1%; branch 3 at q = (0, 0, 1/3), ×2, 25 cm⁻¹, 4.0 km/s, 23 ps, 4.7%; branch 2 at q = (0, 1/9, 1/3), ×6, 28 cm⁻¹, 3.1 km/s, 8.1 ps, 3.0%; branch 2 at q = (1/9, 0, 0), ×6, 27 cm⁻¹, 3.2 km/s, 5.7 ps, 2.8%; branch 3 at q = (0, 1/9, 1/3), ×6, 50 cm⁻¹, 5.3 km/s, 2.3 ps, 2.5%; branch 1 at q = (0, 1/9, 1/3), ×6, 24 cm⁻¹, 2.8 km/s, 7.2 ps, 2.2%; branch 2 at q = (1/9, 1/9, 1/3), ×12, 47 cm⁻¹, 3.1 km/s, 3.0 ps, 1.9%. The modes nearest Γ also stand for the longer waves that the mesh misses, so their shares, and those of the lowest frequencies, depend on the mesh. The four-phonon rates are sampled at random, so the lifetime and share of a mode that is scattered mostly that way can be far off.", "It would be 65% higher without four-phonon scattering, 1% higher with one isotope of each element, and the same by relaxation times, which treat every collision as resisting the flow. Tunnelling between modes gives 30% of it, or 0.40 W/(m K), which is left out of the shares of the heat above. Our own correction for the longest sound waves, which phono3py's mesh samples poorly, gives 8% of the conductivity. In grains of 100 nm, whose walls scatter every phonon, it is 1.24 W/(m K), or 92% as much. That includes 0.40 W/(m K) of tunnelling, which was calculated again with the walls' scattering added to the modes' widths. Of the heat in those grains, tunnelling aside, half is carried below 60 cm⁻¹ and nine tenths below 191, and the lowest three branches carry 67%. With tunnelling, the conductivity within such a grain is 1.46 W/(m K) along a, 1.46 along b and 0.82 along c. Tunnelling isn't calculated again for the mean values without four-phonon scattering and with one isotope of each element, but is held at 0.40 W/(m K).", "By the fitted force constants, the lowest optical mode at Γ is 71 cm⁻¹, with 72% of its kinetic energy on O, 18% on K and 10% on C; and the lowest mode of the waves that double the cell, at q = (0, 0, 3/2), is 46 cm⁻¹, moving the atoms mostly perpendicular to c, with 52% of its kinetic energy on O and 39% on K. A mode can be low because its atoms are heavy, so these shares needn't show which atom is held most loosely.", "At 300 K its phonons are strongly damped. Heat then also shifts their frequencies, which is left out, and can change the value by a third or more. The widths and the four-phonon share may be too high, and the conductivity too low, since the crystal has stiff bonds, with phonons up to 1544 cm⁻¹, and where such bonds swing, as in a molecular ion, this method can overstate four-phonon scattering.", "A separate calculation of its harmonic spectrum, by frozen waves, found no imaginary mode at its own wavevectors."]}, "run_times": {"this_property": ["Drawing of randomly displaced supercells: 2 s on 4 vCPUs (AMD EPYC).", "r²SCAN single point, 84 runs: from 11 s (33 atoms, 2×2×2 k-mesh) to 34 s (55 atoms, 6 k-points) on 4 vCPUs (Intel Xeon), summing to 31 min.", "r²SCAN single point, 12 runs (55 atoms): from 5 s to 19 s (both of those: 2×2×2 k-mesh) on 16 vCPUs, summing to 2.6 min.", "r²SCAN DFPT permittivity and Born charges with their ground state (11 atoms, 108 k-points, further k-points of its own for the field's response): 6 s on 16 vCPUs (AMD EPYC).", "phono3py and FourPhonon, phonon Boltzmann transport with three-phonon scattering and randomly sampled four-phonon processes, after a fit of force constants to given forces (11 atoms, 729 three-phonon q-points): 2.9 min on 16 vCPUs (AMD EPYC).", "Together these used 3.6 vCPU-hours."]}}